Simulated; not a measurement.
{"formula": "Sc5Co4Ni", "space_group": "P4/mmm", "property": "optical response and colour of a metal", "method": {"name": "r²SCAN", "program": "dft", "known_error": "In our tests on 21 metals, its reflectance near 633 nm missed the measured one by 4 percentage points in the median, but by 19 to 28 in copper, TiN and AuAl₂, and in an earlier test by 38 in VN."}, "notes": ["The spectrum is that of independent particles, without local fields or spin–orbit coupling. The free electrons' damping isn't calculated, but taken as 0.1 eV. The transitions between bands are smeared by 0.1 eV, and their lifetimes, which would smooth peaks and dips, are left out.", "A reflectance is a flat surface's at normal incidence, and the colour is that of its mirror reflection in daylight. They and ε are means over polarisations. The film is free-standing and has that mean ε, and the sunlight is AM1.5G. The sphere is far smaller than the wavelength, and a value for a range is a mean over photon energy. The dip is the lowest clear local minimum from 390 to 750 nm, and its place is only rough.", "These are the figures of the magnetic order that is given, and can change much with that order. The plasma energy and colour can be far off if the moments are false.", "The lowest plasmon is taken as the first energy at which ε₁ rises through zero with an ε₂ under 2, or under 5 if that zero is sharp. The strongest peak of energy loss can lie far higher. Over 8 eV ε₁ often grazes zero, so the plasmon can be many eV wide, and another zero could have counted. Its energy hasn't been tested against measurement.", "The remaining notes are on the crystal's structure and ground state.", "r²SCAN puts the magnetic metals Cr, Fe and Co too low in energy beside many of their compounds, so one that has been made can seem unstable, most of all where that element is among its competing phases.", "r²SCAN can give a metal moments that are too large, or that the real one lacks, and can choose the wrong order."], "structure": {"cell": {"a": 3.146, "c": 15.666}, "sites": [["Sc", "1a", 0, 0, 0], ["Sc", "2g", 0, 0, 0.1996], ["Sc", "2g", 0, 0, 0.3984], ["Co", "2h", 0.5, 0.5, 0.1005], ["Co", "2h", 0.5, 0.5, 0.3024], ["Ni", "1d", 0.5, 0.5, 0.5]], "relaxed_in": "r²SCAN", "starting_structure": "a calculated one from the Open Quantum Materials Database"}, "values": {"unscreened_plasma_energy_of_free_electrons_eV": 4.42, "least_unscreened_plasma_energy_over_polarisations_eV": 4.3, "polarisation_of_plasmon_and_onset": "none, as they are those of the mean ε", "lowest_plasmon_eV": 13.59, "interband_onset_eV": null, "reflectance_percent": {"450 nm": 48, "550 nm": 42, "633 nm": 42, "650 nm": 42}, "permittivity_at_633_nm": {"ε1": 5.0, "ε2": 13}, "dip_in_reflectance": {"wavelength_nm": 590, "reflectance_percent": 41}, "interband_ε2": {"0.5 eV": 21, "0.75 eV": 24, "1 eV": 22, "1.25 eV": 16, "1.5 eV": 15, "2 eV": 13, "3 eV": 17, "5 eV": 10}, "colour_CIELAB": {"L*": 72, "a*": 0, "b*": -6, "C*": 6}, "sunlight_absorbed_by_an_opaque_piece_percent": 49, "daylight_through_a_10_nm_film_percent": 30, "width_of_hyperbolic_range_eV": 0.0, "absorption_of_a_small_sphere_in_water_um2_per_um3": {"400 to 700 nm": 13, "700 to 1350 nm": 7.7}, "mean_interband_ε2_from_800_to_2500_nm": 20}, "ground_state": {"method": "r²SCAN", "program": "dft", "energy_above_hull_meV_per_atom": 4, "magnetic_order": "ferromagnetic"}, "notes_on_the_results": {"notes": ["The free electrons' plasma energy is 4.42 eV (4.5 across c and 4.3 along c). The mean ε₁ first rises through zero at 1.35 eV, but with an ε₂ of 16 that is too damped to count as a plasmon. The lowest zero that is sharp, or has little loss, is the plasmon at 13.59 eV.", "Up to 8 eV, the mean ε₂ of the transitions between bands has a local peak of 18 at 2.7 eV. It is already over 1 at 0.3 eV, the lowest energy that is looked at, so no onset is given. A clear window, in which it stays under 1 just above the plasmon, is looked for only where the plasmon lies under 5 eV.", "At 633 nm, depending on the polarisation, it reflects 40% across c and 45% along c, a contrast of 5 points.", "The absorption of a small sphere of it in water has no strong, clear peak between 0.5 and 5 eV, but rises to 50 μm² per μm³ by 5 eV. The sphere's plasmon needs ε₁ near −3.5 and a small ε₂.", "From 1.11 eV to 1.44 eV, ε₁ is negative for one polarisation and positive for another, and that is the widest of several such stretches. But to count as hyperbolic it has to be larger in size than ε₂ in both, and no such range is 0.05 eV wide. Within that stretch it comes nearest at 1.30 eV, where ε is −3.2 + 16i across c and 3.6 + 18i along c."]}, "run_times": {"this_property": ["r²SCAN single point with independent-particle optics (10 atoms, 576 k-points, 288-point k-mesh for the optics, 174 bands, k·p interpolation between the k-points, spin-polarised): 5.0 min on 4 vCPUs (AMD EPYC)."]}}